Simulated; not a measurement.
{"series": "a proton's hop in amorphous In₃GaZn₂O₈, towards the channel's middle, in a stack of amorphous Al₂O₃ on amorphous In₃GaZn₂O₈, by its depth at interface 1, amorphous In₃GaZn₂O₈ under amorphous Al₂O₃", "what_changes": "its depth, and with it the local bonds and strain, which differ from site to site", "about": "These values are gathered from the members' own records, and the series may have further members that aren't given here. A pair of members is compared in the methods that have both. The methods disagree on it if two put it in opposite orders, each by more than any stated margin, and it's otherwise too close to tell if one is within that margin. Signs are counted likewise. A percentage is null where the mean size is within the margin. Agreement between methods doesn't show that they're right.", "quantities": [{"quantity": "the barrier from the start, in eV", "methods_and_checks": ["Plane-wave PAW DFT, with waves that fade out about a cutoff of 510 eV and end at 561, the one k-point (¼, ¼, ¼) and 0.01 eV of Gaussian smearing. A learned potential proposed each route, and r²SCAN and HSE06 each relaxed its ends and its elastic band, unless a member's note says otherwise. The other hybrids are single points on HSE06's path, and the other functionals on r²SCAN's. Each member has its own lowest route, so the partner atoms can differ, as well as what the series changes. A route has a start and an end. Each is this route's own local minimum, with the reactants or the products side by side, and their lowest form can lie well under it. Against 10 measured activation energies of H₂'s reaction with dangling bonds and of the H's loss, with zero-point terms, HSE06 was 0.35 eV off on average (16% of their size). That missed our marks, but beat predicting no change between like cases. The others' mean misses were: HISS 0.36 eV (17%), r²SCAN 0.39 eV (18%). At the Si and Ge of a channel, its barriers counted from H₂ in the gas were on average 0.33 eV too low (21%), and its energies to free an H atom 0.48 eV too high (18%). Some of the measured barriers count from H₂ dissolved in the oxide, which could move that first error by 0.1 eV (6%) either way. Those are all in Si, SiGe, SiC or SiO₂, and no other material's, passivant's or step's energy was checked."], "members": [{"member": "at a depth of 0.1 Å (O83, which was bonded to one Al, one Ga and one In)", "HSE06": 0.43, "HISS": 0.45, "r²SCAN": 0.56}, {"member": "at a depth of 1.1 Å (O84, which was bonded to one Ga, one In and one Zn)", "note": "In HSE06 and r²SCAN an atom over 5 Å away moves by over 0.4 Å between the ends, so the energies may include a change in the stack itself. The two paths differ in whether O97–Al187, Al165–O222 and Al170–O222 change, so some of the functionals' spread may come from that.", "HSE06": 1.87, "HISS": 2.04, "r²SCAN": 1.91}, {"member": "at a depth of 2.3 Å (O253, which was bonded to two Ga and one Zn)", "note": "In HSE06 the program warned that an end may lie above its minimum, which would make the barrier from it too low. In r²SCAN another route's start, with the reactants placed otherwise, lies 0.27 eV under this one's, so the barrier from there is that much higher.", "HSE06": 0.12, "HISS": 0.21, "r²SCAN": 0.09}, {"member": "at a depth of 3.9 Å (O85, which was bonded to two In, one Ga and one Zn)", "note": "The two functionals' paths differ, so only the values on HSE06's, whose climbed top is the lower, are given here. In HSE06 and r²SCAN an atom over 5 Å away moves by over 0.4 Å between the ends, so the energies may include a change in the stack itself. In HSE06 the path passes a well of at least 0.21 eV, so it is more than one step, and only one of its tops was climbed. In r²SCAN another route's end, with the products placed otherwise, lies 0.65 eV under this one's, so the barrier from there is that much higher. The two paths differ in whether In26–O198, In6–O132, Ga16–O198 and In26–O214 change, so some of the functionals' spread may come from that. HSE06's band came to another top than r²SCAN's, with an atom over 0.7 Å away. So their barriers differ by the route as well as by the functional, and the top's vibrations aren't those of HSE06's.", "HSE06": 0.62, "HISS": 0.57}, {"member": "at a depth of 6.8 Å (O248, which was bonded to two Zn, one Ga and one In)", "note": "In HSE06 and r²SCAN the start lies under 0.03 eV below the top, and so is hardly a minimum. In r²SCAN another route's end, with the products placed otherwise, lies 0.13 eV under this one's, so the barrier from there is that much higher.", "HSE06": 0.01, "HISS": 0.03, "r²SCAN": 0.0}], "agreement": {"margin": 0.05, "all methods": {"on_each_member's_sign": {"agree": 4, "disagree": 0, "too_close_to_tell": 1}, "on_each_pair's_order": {"agree": 10, "disagree": 0}}, "HISS against HSE06": {"on_each_member's_sign": {"agree": 4, "disagree": 0, "too_close_to_tell": 1}, "on_each_pair's_order": {"agree": 10, "disagree": 0}, "mean_difference": 0.05, "mean_absolute_difference_as_percent_of_the_mean_size": 11.5, "mean_absolute_difference_in_changes_between_members_as_percent_of_their_mean_size": 12.1}, "r²SCAN against HSE06": {"on_each_member's_sign": {"agree": 3, "disagree": 0, "too_close_to_tell": 1}, "on_each_pair's_order": {"agree": 6, "disagree": 0}, "mean_difference": 0.0325, "mean_absolute_difference_as_percent_of_the_mean_size": 8.6, "mean_absolute_difference_in_changes_between_members_as_percent_of_their_mean_size": 9.0}}}, {"quantity": "the reverse barrier, in eV", "methods_and_checks": ["Plane-wave PAW DFT, with waves that fade out about a cutoff of 510 eV and end at 561, the one k-point (¼, ¼, ¼) and 0.01 eV of Gaussian smearing. A learned potential proposed each route, and r²SCAN and HSE06 each relaxed its ends and its elastic band, unless a member's note says otherwise. The other hybrids are single points on HSE06's path, and the other functionals on r²SCAN's. Each member has its own lowest route, so the partner atoms can differ, as well as what the series changes. A route has a start and an end. Each is this route's own local minimum, with the reactants or the products side by side, and their lowest form can lie well under it. Against 10 measured activation energies of H₂'s reaction with dangling bonds and of the H's loss, with zero-point terms, HSE06 was 0.35 eV off on average (16% of their size). That missed our marks, but beat predicting no change between like cases. The others' mean misses were: HISS 0.36 eV (17%), r²SCAN 0.39 eV (18%). At the Si and Ge of a channel, its barriers counted from H₂ in the gas were on average 0.33 eV too low (21%), and its energies to free an H atom 0.48 eV too high (18%). Some of the measured barriers count from H₂ dissolved in the oxide, which could move that first error by 0.1 eV (6%) either way. Those are all in Si, SiGe, SiC or SiO₂, and no other material's, passivant's or step's energy was checked."], "members": [{"member": "at a depth of 0.1 Å (O83, which was bonded to one Al, one Ga and one In)", "HSE06": 0.74, "HISS": 0.89, "r²SCAN": 0.79}, {"member": "at a depth of 1.1 Å (O84, which was bonded to one Ga, one In and one Zn)", "note": "In HSE06 and r²SCAN an atom over 5 Å away moves by over 0.4 Å between the ends, so the energies may include a change in the stack itself. The two paths differ in whether O97–Al187, Al165–O222 and Al170–O222 change, so some of the functionals' spread may come from that.", "HSE06": 0.52, "HISS": 0.58, "r²SCAN": 0.49}, {"member": "at a depth of 2.3 Å (O253, which was bonded to two Ga and one Zn)", "note": "In HSE06 the program warned that an end may lie above its minimum, which would make the barrier from it too low. In r²SCAN another route's start, with the reactants placed otherwise, lies 0.27 eV under this one's, so the barrier from there is that much higher.", "HSE06": 0.93, "HISS": 0.94, "r²SCAN": 0.99}, {"member": "at a depth of 3.9 Å (O85, which was bonded to two In, one Ga and one Zn)", "note": "The two functionals' paths differ, so only the values on HSE06's, whose climbed top is the lower, are given here. In HSE06 and r²SCAN an atom over 5 Å away moves by over 0.4 Å between the ends, so the energies may include a change in the stack itself. In HSE06 the path passes a well of at least 0.21 eV, so it is more than one step, and only one of its tops was climbed. In r²SCAN another route's end, with the products placed otherwise, lies 0.65 eV under this one's, so the barrier from there is that much higher. The two paths differ in whether In26–O198, In6–O132, Ga16–O198 and In26–O214 change, so some of the functionals' spread may come from that. HSE06's band came to another top than r²SCAN's, with an atom over 0.7 Å away. So their barriers differ by the route as well as by the functional, and the top's vibrations aren't those of HSE06's.", "HSE06": 0.33, "HISS": 0.38}, {"member": "at a depth of 6.8 Å (O248, which was bonded to two Zn, one Ga and one In)", "note": "In HSE06 and r²SCAN the start lies under 0.03 eV below the top, and so is hardly a minimum. In r²SCAN another route's end, with the products placed otherwise, lies 0.13 eV under this one's, so the barrier from there is that much higher.", "HSE06": 0.14, "HISS": 0.15, "r²SCAN": 0.14}], "agreement": {"margin": 0.05, "all methods": {"on_each_member's_sign": {"agree": 5, "disagree": 0}, "on_each_pair's_order": {"agree": 9, "disagree": 0, "too_close_to_tell": 1}}, "HISS against HSE06": {"on_each_member's_sign": {"agree": 5, "disagree": 0}, "on_each_pair's_order": {"agree": 9, "disagree": 0, "too_close_to_tell": 1}, "mean_difference": 0.056, "mean_absolute_difference_as_percent_of_the_mean_size": 10.5, "mean_absolute_difference_in_changes_between_members_as_percent_of_their_mean_size": 16.6}, "r²SCAN against HSE06": {"on_each_member's_sign": {"agree": 4, "disagree": 0}, "on_each_pair's_order": {"agree": 6, "disagree": 0}, "mean_difference": 0.02, "mean_absolute_difference_as_percent_of_the_mean_size": 6.0, "mean_absolute_difference_in_changes_between_members_as_percent_of_their_mean_size": 12.4}}}, {"quantity": "the reaction energy, in eV", "methods_and_checks": ["Plane-wave PAW DFT, with waves that fade out about a cutoff of 510 eV and end at 561, the one k-point (¼, ¼, ¼) and 0.01 eV of Gaussian smearing. A learned potential proposed each route, and r²SCAN and HSE06 each relaxed its ends and its elastic band, unless a member's note says otherwise. The other hybrids are single points on HSE06's path, and the other functionals on r²SCAN's. Each member has its own lowest route, so the partner atoms can differ, as well as what the series changes. A route has a start and an end. Each is this route's own local minimum, with the reactants or the products side by side, and their lowest form can lie well under it. Against 10 measured activation energies of H₂'s reaction with dangling bonds and of the H's loss, with zero-point terms, HSE06 was 0.35 eV off on average (16% of their size). That missed our marks, but beat predicting no change between like cases. The others' mean misses were: HISS 0.36 eV (17%), r²SCAN 0.39 eV (18%). At the Si and Ge of a channel, its barriers counted from H₂ in the gas were on average 0.33 eV too low (21%), and its energies to free an H atom 0.48 eV too high (18%). Some of the measured barriers count from H₂ dissolved in the oxide, which could move that first error by 0.1 eV (6%) either way. Those are all in Si, SiGe, SiC or SiO₂, and no other material's, passivant's or step's energy was checked."], "members": [{"member": "at a depth of 0.1 Å (O83, which was bonded to one Al, one Ga and one In)", "HSE06": -0.31, "HISS": -0.44, "r²SCAN": -0.23}, {"member": "at a depth of 1.1 Å (O84, which was bonded to one Ga, one In and one Zn)", "note": "In HSE06 and r²SCAN an atom over 5 Å away moves by over 0.4 Å between the ends, so the energies may include a change in the stack itself. The two paths differ in whether O97–Al187, Al165–O222 and Al170–O222 change, so some of the functionals' spread may come from that.", "HSE06": 1.34, "HISS": 1.47, "r²SCAN": 1.41}, {"member": "at a depth of 2.3 Å (O253, which was bonded to two Ga and one Zn)", "note": "In HSE06 the program warned that an end may lie above its minimum, which would make the barrier from it too low. In r²SCAN another route's start, with the reactants placed otherwise, lies 0.27 eV under this one's, so the barrier from there is that much higher.", "HSE06": -0.81, "HISS": -0.73, "r²SCAN": -0.9}, {"member": "at a depth of 3.9 Å (O85, which was bonded to two In, one Ga and one Zn)", "note": "In HSE06 and r²SCAN an atom over 5 Å away moves by over 0.4 Å between the ends, so the energies may include a change in the stack itself. In HSE06 the path passes a well of at least 0.21 eV, so it is more than one step, and only one of its tops was climbed. In r²SCAN another route's end, with the products placed otherwise, lies 0.65 eV under this one's, so the barrier from there is that much higher. The two paths differ in whether In26–O198, In6–O132, Ga16–O198 and In26–O214 change, so some of the functionals' spread may come from that. HSE06's band came to another top than r²SCAN's, with an atom over 0.7 Å away. So their barriers differ by the route as well as by the functional, and the top's vibrations aren't those of HSE06's.", "HSE06": 0.29, "HISS": 0.19, "r²SCAN": 0.62}, {"member": "at a depth of 6.8 Å (O248, which was bonded to two Zn, one Ga and one In)", "note": "In HSE06 and r²SCAN the start lies under 0.03 eV below the top, and so is hardly a minimum. In r²SCAN another route's end, with the products placed otherwise, lies 0.13 eV under this one's, so the barrier from there is that much higher.", "HSE06": -0.13, "HISS": -0.12, "r²SCAN": -0.13}], "agreement": {"margin": 0.05, "all methods": {"on_each_member's_sign": {"agree": 5, "disagree": 0}, "on_each_pair's_order": {"agree": 10, "disagree": 0}}, "HISS against HSE06": {"on_each_member's_sign": {"agree": 5, "disagree": 0}, "on_each_pair's_order": {"agree": 10, "disagree": 0}, "mean_difference": -0.002, "mean_absolute_difference_as_percent_of_the_mean_size": 15.6, "mean_absolute_difference_in_changes_between_members_as_percent_of_their_mean_size": 14.3}, "r²SCAN against HSE06": {"on_each_member's_sign": {"agree": 5, "disagree": 0}, "on_each_pair's_order": {"agree": 10, "disagree": 0}, "mean_difference": 0.078, "mean_absolute_difference_as_percent_of_the_mean_size": 19.8, "mean_absolute_difference_in_changes_between_members_as_percent_of_their_mean_size": 18.8}}}]}